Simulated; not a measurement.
{"series": "Binding of C₂H₃O₃⁻, to give M(II) with 1 × glycolate, at a net charge of +1", "what_changes": "the element M", "about": "These values are gathered from the members' own records, and the series may have further members that aren't given here. A pair of members is compared in the methods that have both. The methods disagree on it if two put it in opposite orders, each by more than any stated margin, and it's otherwise too close to tell if one is within that margin. Signs are counted likewise. A percentage is null where the mean size is within the margin. Agreement between methods doesn't show that they're right.", "quantities": [{"quantity": "log₁₀ K of binding, with 12 outer waters", "methods_and_checks": ["Single points in def2-TZVPD and SMD water, with any CCSD(T) in a local approximation (DLPNO) and near its basis limit, on B3LYP-D4's structures and vibrations of the lowest forms that a learned potential proposed, at 25 °C. Any CCSD(T) has ωB97M-V's outer waters. All methods share their arrangements, which scatter by about 6 kJ/mol a solute, so small differences between members may be chance. Against 553 binding constants that were measured, or follow from measured constants, ωB97M-V's values with 12 outer waters were 2.5 powers of ten off on average (50% of their mean size), with a mean error of +1.8. The other methods' average misses were: PBE0-D3(BJ) 3.3, r²SCAN-D4 2.9, CCSD(T) 2.5 (on 131). Between like-charged cases that differ only in the ion or the ligand, the 2741 changes were off by 67% of their measured mean size, and 92% of the 1754 of a power of ten or more had the right sign. Within one oxidation state, the 2708 changes were off by 67% of their measured mean size, and 92% of the 1736 of a power of ten or more had the right sign. The check of ωB97M-V, whose marks were 2 powers of ten, 50% and 85%, was missed."], "members": [{"member": "Co", "note": "[Co(H₂O)₆]²⁺ + C₂H₃O₃⁻ ⇌ [Co(C₂H₃O₃)(H₂O)₄]⁺ + 2 H₂O.", "ωB97M-V": 6.0, "PBE0-D3(BJ)": 7.8, "r²SCAN-D4": 7.3}, {"member": "Ni", "note": "[Ni(H₂O)₆]²⁺ + C₂H₃O₃⁻ ⇌ [Ni(C₂H₃O₃)(H₂O)₄]⁺ + 2 H₂O.", "ωB97M-V": 7.2, "PBE0-D3(BJ)": 9.1, "r²SCAN-D4": 8.4}, {"member": "Cu", "note": "[Cu(H₂O)₆]²⁺ + C₂H₃O₃⁻ ⇌ [Cu(C₂H₃O₃)(H₂O)₄]⁺ + 2 H₂O.", "ωB97M-V": 7.7, "PBE0-D3(BJ)": 8.3, "r²SCAN-D4": 8.4}, {"member": "Zn", "note": "[Zn(H₂O)₆]²⁺ + C₂H₃O₃⁻ ⇌ [Zn(C₂H₃O₃)(H₂O)₄]⁺ + 2 H₂O.", "ωB97M-V": 6.0, "PBE0-D3(BJ)": 6.8, "r²SCAN-D4": 6.6, "CCSD(T)": 7.2}], "agreement": {"margin": 0.5, "all methods": {"on_each_member's_sign": {"agree": 4, "disagree": 0}, "on_each_pair's_order": {"agree": 3, "disagree": 0, "too_close_to_tell": 3}}, "PBE0-D3(BJ) against ωB97M-V": {"on_each_member's_sign": {"agree": 4, "disagree": 0}, "on_each_pair's_order": {"agree": 3, "disagree": 0, "too_close_to_tell": 3}, "mean_difference": 1.27, "mean_absolute_difference_as_percent_of_the_mean_size": 19.0, "mean_absolute_difference_in_changes_between_members_as_percent_of_their_mean_size": 77.8}, "r²SCAN-D4 against ωB97M-V": {"on_each_member's_sign": {"agree": 4, "disagree": 0}, "on_each_pair's_order": {"agree": 4, "disagree": 0, "too_close_to_tell": 2}, "mean_difference": 0.95, "mean_absolute_difference_as_percent_of_the_mean_size": 14.1, "mean_absolute_difference_in_changes_between_members_as_percent_of_their_mean_size": 41.3}}}, {"quantity": "log₁₀ K of binding, with no outer waters", "methods_and_checks": ["Single points in def2-TZVPD and SMD water, with any CCSD(T) in a local approximation (DLPNO) and near its basis limit, on B3LYP-D4's structures and vibrations of the lowest forms that a learned potential proposed, at 25 °C. Each species' form was chosen by ωB97M-V, allowing for outer waters, and so needn't be its lowest without them, or in another method. Against 553 binding constants that were measured, or follow from measured constants, ωB97M-V's values with no outer waters were 9.3 powers of ten off on average (185% of their mean size), with a mean error of +9.3. The other methods' average misses were: PBE0-D3(BJ) 10.0, r²SCAN-D4 10.1, LC-ωPBE-D3(BJ) 10.4, CCSD(T) 9.1 (on 188). Between like-charged cases that differ only in the ion or the ligand, the 2741 changes were off by 121% of their measured mean size, and 93% of the 1754 of a power of ten or more had the right sign. Within one oxidation state, the 2708 changes were off by 120% of their measured mean size, and 93% of the 1736 of a power of ten or more had the right sign. The check of ωB97M-V, whose marks were 2 powers of ten, 50% and 85%, was missed."], "members": [{"member": "Co", "note": "[Co(H₂O)₆]²⁺ + C₂H₃O₃⁻ ⇌ [Co(C₂H₃O₃)(H₂O)₄]⁺ + 2 H₂O.", "ωB97M-V": 6.1, "PBE0-D3(BJ)": 5.9, "r²SCAN-D4": 6.0, "LC-ωPBE-D3(BJ)": 6.6}, {"member": "Ni", "note": "[Ni(H₂O)₆]²⁺ + C₂H₃O₃⁻ ⇌ [Ni(C₂H₃O₃)(H₂O)₄]⁺ + 2 H₂O.", "ωB97M-V": 7.2, "PBE0-D3(BJ)": 7.0, "r²SCAN-D4": 7.1, "LC-ωPBE-D3(BJ)": 7.7}, {"member": "Cu", "note": "[Cu(H₂O)₆]²⁺ + C₂H₃O₃⁻ ⇌ [Cu(C₂H₃O₃)(H₂O)₄]⁺ + 2 H₂O.", "ωB97M-V": 8.7, "PBE0-D3(BJ)": 8.6, "r²SCAN-D4": 9.4, "LC-ωPBE-D3(BJ)": 9.5}, {"member": "Zn", "note": "[Zn(H₂O)₆]²⁺ + C₂H₃O₃⁻ ⇌ [Zn(C₂H₃O₃)(H₂O)₄]⁺ + 2 H₂O.", "ωB97M-V": 5.6, "PBE0-D3(BJ)": 5.4, "r²SCAN-D4": 5.3, "LC-ωPBE-D3(BJ)": 6.1, "CCSD(T)": 6.9}], "agreement": {"margin": 0.5, "all methods": {"on_each_member's_sign": {"agree": 4, "disagree": 0}, "on_each_pair's_order": {"agree": 5, "disagree": 0, "too_close_to_tell": 1}}, "PBE0-D3(BJ) against ωB97M-V": {"on_each_member's_sign": {"agree": 4, "disagree": 0}, "on_each_pair's_order": {"agree": 5, "disagree": 0, "too_close_to_tell": 1}, "mean_difference": -0.175, "mean_absolute_difference_as_percent_of_the_mean_size": 2.5, "mean_absolute_difference_in_changes_between_members_as_percent_of_their_mean_size": 2.9}, "r²SCAN-D4 against ωB97M-V": {"on_each_member's_sign": {"agree": 4, "disagree": 0}, "on_each_pair's_order": {"agree": 5, "disagree": 0, "too_close_to_tell": 1}, "mean_difference": 0.05, "mean_absolute_difference_as_percent_of_the_mean_size": 4.3, "mean_absolute_difference_in_changes_between_members_as_percent_of_their_mean_size": 28.8}, "LC-ωPBE-D3(BJ) against ωB97M-V": {"on_each_member's_sign": {"agree": 4, "disagree": 0}, "on_each_pair's_order": {"agree": 5, "disagree": 0, "too_close_to_tell": 1}, "mean_difference": 0.575, "mean_absolute_difference_as_percent_of_the_mean_size": 8.3, "mean_absolute_difference_in_changes_between_members_as_percent_of_their_mean_size": 8.7}}}, {"quantity": "the product's shortest bond from the centre to that ligand, in Å", "methods_and_checks": ["B3LYP-D4 in C-PCM water, with no outer waters. Each species' form was chosen by ωB97M-V, allowing for outer waters, and so needn't be its lowest without them, or in another method."], "members": [{"member": "Co", "note": "In [Co(C₂H₃O₃)(H₂O)₄]⁺.", "B3LYP-D4": 2.047}, {"member": "Ni", "note": "In [Ni(C₂H₃O₃)(H₂O)₄]⁺.", "B3LYP-D4": 2.017}, {"member": "Cu", "note": "In [Cu(C₂H₃O₃)(H₂O)₄]⁺.", "B3LYP-D4": 1.933}, {"member": "Zn", "note": "In [Zn(C₂H₃O₃)(H₂O)₄]⁺.", "B3LYP-D4": 2.035}]}]}